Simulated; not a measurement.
{"formula": "AgZnInTe3", "space_group": "Cm", "property": "point defect", "of": {"defect": "Fe on Zn's site"}, "method": {"name": "r²SCAN+rVV10 supercell at one k-point, searched from several starting structures in PBEsol, corrected for its size, and set against HSE06's band edges", "program": "VASP 6.6.1, with our DFT code for the band edges and the permittivity, and pydefect 0.10.1 for the correction", "known_error": "Twenty-nine levels of Ti to Cu, nearly all in tetrahedral semiconductors, were 0.2 eV from measured ones on average, but both in gaps of over 3.5 eV were 0.8 too high; formation energies were 0.5 eV off for Schottky and Frenkel pairs, nearly all in halides, and a like calculation of neutral oxygen vacancies was 0.8 eV off."}, "notes": ["Charges from +2 to −4 were calculated, in a supercell of 48 atoms whose images lie 10.9 Å apart. There, at one mean-value k-point, away from Γ, VASP relaxed 38 defect structures with PBEsol, and then, with r²SCAN+rVV10, the best at each charge that the defect held. A relaxation stops, often at its first step in the second functional, once it is predicted to gain under 4 meV more in the first or 8 meV in the second, and that gain is counted. One that runs out of steps may have up to 50 meV left. The size correction (after Kumagai and Oba) uses a static permittivity of 11.3 to 12.0 by axis.", "Where Fe has a partly filled d or f shell, its levels are less sure, since r²SCAN misplaces such a shell.", "The remaining notes are on the crystal's structure and ground state.", "r²SCAN+rVV10 puts Cu's and Ag's filled d levels too high, so such a compound's gap is typically 0.6 to 1.1 eV too narrow, and can close.", "With spin–orbit coupling a gap in r²SCAN+rVV10 is usually too narrow, so it needn't be nearer the real one than the gap without."], "caution": "Some of these results are doubtful; see the notes after them.", "structure": {"cell": {"a": 14.823, "b": 4.45, "c": 6.367, "beta": 115.52}, "sites": [["Ag", "2a", 0, 0, 0], ["Zn", "2a", 0.3389, 0, 0.3382], ["In", "2a", 0.6688, 0, 0.6552], ["Te", "2a", 0.1746, 0, 0.9364], ["Te", "2a", 0.4945, 0, 0.2489], ["Te", "2a", 0.8377, 0, 0.5656]], "relaxed_in": "r²SCAN+rVV10", "starting_structure": "a calculated one, made by putting other elements into a structure from the Materials Project or the Crystallography Open Database and relaxing it with the learned potential PET-OMat"}, "values": {"host_band_gap_eV": 1.02, "stable_charges": [0, -1], "transition_levels": [{"charges": "0/-1", "above_valence_band_eV": 0.89, "below_conduction_band_eV": 0.13}], "formation_energy_with_fermi_level_at_valence_band_top_eV": {"+1": 0.46, "0": 0.41, "-1": 1.3}, "formation_energy_with_fermi_level_in_mid_gap_eV": 0.41, "growth_for_these_energies": {"favours_the_defect": "most", "chemical_potentials_from_elements_at_0_K_eV": {"Fe": -0.1, "Zn": -0.96}, "in_equilibrium_with": ["the phases into which the crystal would decompose, in its place", "solid ZnTe from the Materials Project", "solid FeTe from the Materials Project"]}, "unpaired_electrons": {"0": 4, "-1": 3}}, "ground_state": {"method": "r²SCAN+rVV10", "program": "our DFT code", "energy_above_hull_meV_per_atom": 14, "magnetic_order": "none"}, "notes_on_the_results": {"notes": ["Aligned by the mean electrostatic potential, HSE06's valence-band top lies 0.27 eV below r²SCAN+rVV10's, and its conduction-band bottom 0.19 eV above r²SCAN+rVV10's, whose gap is 0.55 eV with the supercell's settings. These values leave out spin–orbit coupling, which narrows the ground state's gap by 0.12 eV. Unless it is said below, a deep level stays put while those edges move, so its depth changes by that edge's shift.", "No positive state was found to be stable in the gap (though the crossing (+1/0) lies only 0.05 eV inside the valence band).", "At a charge of 0, with four unpaired electrons and 92% of the atoms' spin on one Fe, it has 4 Te at 2.60 to 2.65 Å, where Zn had 4 Te at 2.60 to 2.67 Å. At a charge of −1, with three unpaired electrons and 96% of the atoms' spin on one Fe, it has 4 Te at 2.56 to 2.62 Å, where Zn had 4 Te at 2.60 to 2.67 Å.", "These energies put the crystal 14 meV per atom above its competing phases of other formulas, which is within the functional's error, so it is taken as level with them, which narrows the chemical potentials' range or fixes them.", "With the Fermi level at the valence-band top, the formation energy is 2.36 eV at a charge of +2, 3.33 eV at −2, 5.64 eV at −3 and 7.06 eV at −4. By these runs those charges are never stable, and in a larger cell the defect may not keep them.", "The level (0/−1) lies inside r²SCAN's own conduction band, and would leave the gap if it moved with that edge to HSE06's. An electron that might trap itself beside it wasn't sought. Only the nearest neighbours are listed, so longer bonds may be left out."]}, "run_times": {"this_property": ["Our DFT code, r²SCAN single point, 2 runs (6 atoms): 9 s (48 k-points) and 20 s (192 k-points) on 4 vCPUs (AMD EPYC).", "Our DFT code, r²SCAN single point with band energies (6 atoms, 135 k-points, bands at 164 k-points): 15 s on 16 vCPUs (AMD EPYC).", "Our DFT code, r²SCAN single point with band energies, 2 runs (6 atoms, 135 k-points): 21 s (bands at 16 k-points) and 30 s (bands at 4 k-points) on 4 vCPUs (AMD EPYC).", "Our DFT code, HSE06 single point with band energies (6 atoms, 72 k-points, bands at 1 k-point): 72 s on 16 vCPUs (AMD EPYC).", "Our DFT code, HSE06 single point (6 atoms, 72 k-points): 63 s on 16 vCPUs (AMD EPYC).", "Our DFT code, r²SCAN DFPT Γ-point phonons, permittivity and Born charges with their ground state (6 atoms, 192 k-points, further k-points of its own for the field's response): 1.7 min on 16 vCPUs (AMD EPYC).", "pydefect, finite-size charge corrections, 43 runs: 1 to 3 s each on 4 vCPUs, summing to 93 s.", "Its runs, timed or not, include those on the perfect crystal, and any on an element, but not those behind its hull of competing phases."]}}